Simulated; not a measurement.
{"formula": "YbVO4", "space_group": "I4_1/amd", "property": "relaxed structure and ground state", "method": {"name": "r²SCAN", "program": "dft", "spin_orbit_shift_from": {"band gap": "r²SCAN+SOC", "formation energy": "r²SCAN+SOC"}, "in_general": "The crystal is relaxed with density functional theory in a plane-wave PAW code, using r²SCAN, a meta-GGA functional, with spin. DFT starts from a learned potential's guess (PET-MAD or PET-OMat) where that lies near the starting structure, and from the starting structure too where the guess goes far. A few collinear magnetic orders are tried wherever a moment survives, and the relaxation keeps the starting symmetry unless such an order lowers it. All this is at 0 K, for perfectly ordered crystals, without zero-point energy, spin–orbit coupling, a Hubbard U or long-range dispersion forces.", "caveats": ["r²SCAN binds trivalent Yb too weakly, by about 0.6 eV for each Yb atom beyond its usual error, and divalent YbCl₂ by 0.4, in our tests against measurement. It also puts Yb's filled 4f levels too high, which narrows the gap of a compound of divalent Yb or closes it.", "The edges weren't searched for, so the gap with spin–orbit coupling may be narrower."]}, "notes": ["r²SCAN binds trivalent Yb too weakly, by about 0.6 eV for each Yb atom beyond its usual error, and divalent YbCl₂ by 0.4, in our tests against measurement. It also puts Yb's filled 4f levels too high, which narrows the gap of a compound of divalent Yb or closes it."], "caution": "Some of these results are doubtful; see the notes after them.", "values": {"volume_Å3_per_atom": 12.85, "density_g_per_cm3": 6.2, "formation_energy_eV_per_atom": -3.075, "cohesive_energy_eV_per_atom": 6.09, "band_gap_eV": 0.97, "least_direct_gap_eV": 0.97, "formation_energy_with_spin_orbit_eV_per_atom": -3.096, "band_gap_with_spin_orbit_eV": 0.73, "magnetic_order": "ferrimagnetic", "net_spin_moment_μB_per_formula_unit": 0.0, "largest_atomic_spin_moment_μB": 0.96}, "structure": {"origin_choice": 2, "cell": {"a": 7.039, "c": 6.226}, "sites": [["Yb", "4a", 0, 0.75, 0.125], ["V", "4b", 0, 0.25, 0.375], ["O", "16h", 0, 0.0638, 0.1997]], "relaxed_in": "r²SCAN", "starting_structure": "a calculated one from the Materials Project", "before_relaxation": {"space_group": "I4_1/amd", "origin_choice": 2, "cell": {"a": 7.285, "c": 6.414}, "sites": [["Yb", "4a", 0, 0.75, 0.125], ["V", "4b", 0, 0.25, 0.375], ["O", "16h", 0, 0.0632, 0.2066]]}}, "notes_on_the_results": {"notes": ["Relaxed YbVO₄: space group I4_1/amd, 12 atoms in the primitive cell, 12.85 Å³ per atom, 6.20 g/cm³", "Neighbours: Yb has 8 O (4 at 2.26 and 4 at 2.41 Å) [distorted YbO₈ triangular dodecahedron]. V has 4 O at 1.71 Å [VO₄ tetrahedron, angles 100 to 114°]. O has 1 V at 1.71 Å and 2 Yb at 2.26 and 2.41 Å. The shortest Yb–V distance is 3.11 Å, Yb–Yb 3.85 Å and V–V 3.85 Å.", "Formation energy: −3.075 eV per atom, from fcc Yb (space group Fm-3m), bcc V (space group Im-3m) and O₂ molecules.", "Magnetism: undecided, since the states that were compared may fill their orbitals differently. The results here are for the one that ends lowest, which is ferrimagnetic, with no net moment. Its opposed Yb moments are equal, as in an antiferromagnet, and it counts as ferrimagnetic only because the cell that was calculated lacks the symmetry that relates their sites in the structure above. Spins are opposed in half of the Yb–Yb pairs at 3.85 Å. The moments within atomic spheres, whose radii are about 0.4 of each atom's shortest bond and so grow with it, are Yb ±0.96 μB.", "This is the lowest state found from 15 collinear starts. On the structure to which parallel spins first relaxed, rougher runs with fewer k-points give the states these energies in meV per Yb, by the share of Yb–Yb pairs that are opposed: this order (half at 3.86 Å, half at 5.88 Å and all at 7.06 Å), −283; 1/4 at 3.86 Å, half at 5.88 Å and half at 7.06 Å, −198; 3/4 at 3.86 Å, half at 5.88 Å and half at 7.06 Å, −198; half at 3.86 Å, all at 5.88 Å and none at 7.06 Å, −99; parallel, 0; all at 3.86 Å, none at 5.88 Å and none at 7.06 Å, +2.0. With each relaxed and with the full k-points, this state lies 45 meV per Yb below parallel spins. The list leaves out further states, from −57 up. In the list, the state at 0 is a metal.", "In our runs on such 4f spins, the parallel order and the best opposed one mostly lie within a few meV, so a difference this large probably comes from another filling of the 4f orbitals. It isn't counted as a coupling of the spins, and the order is in doubt.", "Parallel spins gain 183 meV per Yb on leaving the crystal's symmetry, under which the electrons share a degenerate level's orbitals equally. That comes from filling some of those orbitals rather than others, together with the distortion, and mostly from the filling if the atoms hardly move. No other order was obtained there.", "Spin–orbit coupling, which is left out here, splits an f shell's levels by itself, so the real crystal may have no such gain and no such distortion.", "This order shifts atoms by up to 0.03 Å, which is averaged out in the structure above.", "The list is from before parallel spins gained 183 meV per Yb, so its differences hold much of that gain, and aren't couplings of the spins.", "Band gap (r²SCAN): 0.97 eV, direct. Both edges belong to the spin of the positive moments. That is in the zone of the magnetic cell, which is 4 times as large as the crystal's primitive cell and folds its bands.", "Band gap in r²SCAN, with spin–orbit coupling: 0.73 eV, against 0.97 eV without it. The edges weren't searched for, so the gap with it may be narrower.", "Spin moments in μB with the coupling (and without it, on the same k-mesh), given without their signs, and started from the ground state's own along c: Yb 0.88 (0.96). Orbital moments aren't counted.", "In r²SCAN the coupling lowers the formation energy by 0.021 eV per atom, to −3.096."], "on_the_method": {"caveats": ["In our runs on such 4f spins, the parallel order and the best opposed one mostly lie within a few meV, so a difference this large probably comes from another filling of the 4f orbitals. It isn't counted as a coupling of the spins, and the order is in doubt."]}}, "run_times": {"this_calculation": ["r²SCAN single point, 20 runs: from 15 s (12 atoms, 5×5×5 k-mesh, light settings) to 15 min (24 atoms, 128 k-points, spin-polarised) on 4 vCPUs, summing to 50 min.", "r²SCAN single point, 6 runs (spin-polarised): from 73 s (24 atoms, 64 k-points, light settings) to 17 min (48 atoms, 3×3×3 k-mesh, light settings) on 16 vCPUs, summing to 46 min.", "r²SCAN single point (48 atoms, 4×4×4 k-mesh, spin-polarised): 2.7 min on one H100 GPU.", "r²SCAN relaxation, 3 runs (spin-polarised): from 38 s (12 atoms, 256 k-points, 5 steps) to 7.0 min (24 atoms, 128 k-points, 2 steps) on 16 vCPUs, summing to 12 min.", "r²SCAN relaxation, 3 runs (spin-polarised): from 5.1 min (12 atoms, 576 k-points, 3 steps) to 14 min (24 atoms, 63 k-points, 6 steps) on 4 vCPUs, summing to 28 min.", "r²SCAN relaxation, 3 runs (spin-polarised): from 2.1 min (24 atoms, 63 k-points, 8 steps) to 3.2 min (48 atoms, 3×3×3 k-mesh, 6 steps) on one H100 GPU, summing to 7.8 min.", "r²SCAN relaxation (48 atoms, 4×4×4 k-mesh, spin-polarised, 6 steps): 24 min on 32 vCPUs (AMD EPYC).", "r²SCAN single point, with its SCF unconverged, 2 runs (48 atoms, 3×3×3 k-mesh, spin-polarised, light settings): 14 to 21 min each on 4 vCPUs (Intel Xeon).", "r²SCAN single point, with its SCF unconverged (48 atoms, 4×4×4 k-mesh, spin-polarised): 8.3 min on 16 vCPUs (AMD EPYC).", "r²SCAN relaxation, with its SCF unconverged, 2 runs (48 atoms, spin-polarised): 4.5 min (3×3×3 k-mesh) and 7.0 min (4×4×4 k-mesh) on 16 vCPUs.", "r²SCAN single point with band energies, 3 runs (48 atoms, 4×4×4 k-mesh, spin-polarised): from 2.4 min (bands at 30 k-points) to 2.5 min (bands at 23 k-points) on one H100 GPU, summing to 7.3 min.", "r²SCAN single point with band energies, with its SCF unconverged (48 atoms, 4×4×4 k-mesh, bands at 23 k-points, spin-polarised): 7.5 min on 16 vCPUs (AMD EPYC).", "r²SCAN+SOC single point with band energies (48 atoms, 3×3×3 k-mesh, bands at 20 k-points): 4.8 min on one H100 GPU.", "Together these used 43 vCPU-hours and 23 min of an H100."]}}